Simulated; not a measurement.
{"formula": "ZrZn2Ga3", "space_group": "Cmmm", "property": "Bader charges", "method": {"name": "r²SCAN, with Bader's analysis of the density", "program": "our DFT code", "known_error": "In our tests on over 100 crystals, our DFT code's and VASP's mean charges of an element differed by 0.01 e in the median, and by about 0.3 e at most, in perchlorates, where our DFT code's match a calculation with all the electrons."}, "notes": ["Sites are numbered by element in the order of the structure's list, and are given only where an element's atoms differ by 0.05 e or more.", "A Bader charge is not an oxidation state: in a salt it's usually smaller, and in an alloy it also counts how the atoms share the space.", "Our own script averages the atoms' charges, and gives any maximum of the density on a bond between two like atoms of a non-metal or metalloid to those atoms.", "Electrons between the atoms, as in an electride, count as an atom's unless the density has a maximum there."], "values": {"mean_charges_e": {"Zr": 1.27, "Zn": -0.07, "Ga": -0.38}, "charges_of_unlike_sites_e": {"Ga1": -0.44, "Ga2": -0.34}, "mean_basin_volumes_Å3": {"Zr": 15.0, "Zn": 14.9, "Ga": 17.5}}, "structure": {"cell": {"a": 4.001, "b": 12.231, "c": 3.976}, "sites": [["Zr", "2a", 0, 0, 0], ["Zn", "4i", 0, 0.3243, 0], ["Ga", "2c", 0.5, 0, 0.5], ["Ga", "4j", 0, 0.172, 0.5]], "relaxed_in": "r²SCAN", "starting_structure": "a calculated one from the Alexandria database"}, "ground_state": {"method": "r²SCAN", "program": "our DFT code", "energy_above_hull_meV_per_atom": 64, "magnetic_order": "none"}, "run_times": {"this_property": ["Our DFT code, r²SCAN single point with Bader charges (6 atoms, 972 k-points): 22 s on 4 vCPUs (AMD EPYC)."]}}